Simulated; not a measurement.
{"title": "Diffusion of Ir through Ni₂Si, by Ni vacancies", "series": ["Guests in Ni₂Si, on the Ni site", "Ir in silicides, on a metal's site"], "method": "Plane-wave PAW DFT in our DFT code, in a neutral periodic cell of the ideal crystal, of fixed size, at 0 K, with no zero-point energy or spin–orbit coupling. The learned potential PET-OMat-S 1.0 proposed starting structures, and gives none of the values. r²SCAN relaxed them with quicker settings: a 2×2×2 k-mesh, a smearing of 0.2 eV, coarser grids, larger cores for a host's late metals, and plane waves that fade out around 390 eV. r²SCAN's energies are single points at those structures, on a 7×7×6 mesh (interpolated from a coarser one) with that cutoff at 570 eV and a search for lower electronic and magnetic states, and are extrapolated from a smearing of 0.1 eV to none. PBEsol, RPBE and optB86b-vdW gave single points on the coarse mesh, with spin only where r²SCAN has moments and with those structures stretched to each one's own lattice, and take r²SCAN's correction for the mesh.", "search": "The potential found 49 forms and tried 128 paths between them. r²SCAN then made 35 relaxations, screened the saddles that could matter by single points, and made 14 climbing-image elastic bands, from bent starts. No saddle's vibrations were calculated. The search allows one vacancy, within 4.6 Å of the guest, and at most one host atom on a wrong site, so it leaves out clusters of vacancies. This is diffusion through the perfect lattice, while in a real film grain boundaries are often much faster.", "definitions": "The migration barrier is the highest saddle of the lowest path found on which the guest can travel without end, over the defect's lowest form. The pair has to travel as a whole, so the vacancy must also get round the guest, or leave it and come back. A binding energy is positive where the two attract. The activation energies are the highest saddle over the lone guest on its site, with and without the cost of making the vacancy, and hold at low temperature while few guests are paired. But where a vacancy costs less than the binding energy, most guests on these sites are paired in equilibrium, so the one with equilibrium vacancies counts from the pair, and equals the migration barrier. Clusters aren't allowed for. A guest that prefers another sort of site has to pay that difference too. A removed host atom goes to a reservoir at either of two limits. Each is where the host meets that pure element (face-centred cubic Ni; diamond-cubic Si) or, if that comes first, where the other element's vacancies cost nothing. Each method has its own limits, which are named as in r²SCAN. These are outer bounds, which ignore antisites, the host's other compounds and any that the guest would form. A relaxation volume is by how much the defect would swell the crystal at a fixed shape (which the bulk modulus also assumes), and directions are on the conventional cell's three axes.", "known_errors": "Against measurements, the main method's activation energies with equilibrium vacancies, taken at a pure element's chemical potential or midway between the two and not at these records' narrower limits, were 51% off on average (2.25 eV, and at worst 101% too high, for Mo in MoSi₂) for 10 cases in TiC, ZrC, NbC, NiAl, MoSi₂, TiSi₂, CoSi₂ and TiN, and 9 were too high. That misses our mark for the values. The other functionals erred alike. The cell's size and the search's limits explain a part. The rest, which wasn't tested, is probably that real samples are off stoichiometry, and diffuse by clusters of defects or along boundaries. So diffusion in a real film may be many decades faster. The barrier wasn't checked apart from the other terms. In tests, a final mesh 1.6 times as dense moved 9 barriers by 0.01 eV on average (0.4% of their size, and 0.03 eV at most), and 21 vacancies' formation energies by 0.03 eV on average (1.4% of their size, and 0.13 eV at most). Cells of twice the size moved 14 barriers by 0.09 eV on average (3.0% of their size, and 0.39 eV at most), and 12 vacancies' formation energies by 0.07 eV on average (2.3% of their size, and 0.29 eV at most). VASP in our DFT code's place moved 7 barriers by 0.01 eV on average (0.3% of their size, and 0.02 eV at most), and 4 vacancies' formation energies by 0.01 eV on average (0.3% of their size, and 0.02 eV at most). The search can miss a lower path or form. Of 53 routes that a test searched again, twice as hard and with other potentials, 4 ended with a saddle or a resting form over 0.1 eV lower, and 2 with one that much higher, by up to 23% of the barrier. Binding energies are less sure in proportion. The denser mesh moved 7 of them by 0.03 eV on average (9% of their size, and 0.06 eV at most), and the larger cells moved 10 by 0.04 eV (10%, and 0.14 eV at most).", "host": {"name": "Ni₂Si", "structure": "Co₂Si type", "space_group": "Pnma (62)", "r²SCAN lattice constants, Å": [4.93, 3.698, 7.01], "r²SCAN bulk modulus, GPa": 219, "supercell": "96 sites, at least 10.19 Å from their images", "formation energy, eV per atom": {"r²SCAN": -0.53, "PBEsol": -0.62, "RPBE": -0.51, "optB86b-vdW": -0.54}, "r²SCAN mean Bader charges, e": {"Ni": -0.28, "Si": 0.56}, "r²SCAN chemical potentials, in eV from the pure elements'": {"Ni-rich": {"Ni": 0.0, "Si": -1.58}, "Si-rich": {"Ni": -0.79, "Si": 0.0}}}, "values": {"migration barrier, eV": {"r²SCAN": 1.5, "PBEsol": 1.46, "RPBE": 1.3, "optB86b-vdW": 1.35}, "vacancy's formation energy, eV": {"against pure Ni": {"r²SCAN": 1.15, "PBEsol": 1.26, "RPBE": 1.13, "optB86b-vdW": 1.16}, "Ni-rich": {"r²SCAN": 1.15, "PBEsol": 1.26, "RPBE": 1.13, "optB86b-vdW": 1.16}, "Si-rich": {"r²SCAN": 0.36, "PBEsol": 0.32, "RPBE": 0.36, "optB86b-vdW": 0.36}}, "activation energy with equilibrium vacancies, eV": {"Ni-rich": {"r²SCAN": 2.42, "PBEsol": 2.57, "RPBE": 2.26, "optB86b-vdW": 2.38}, "Si-rich": {"r²SCAN": 1.63, "PBEsol": 1.63, "RPBE": 1.48, "optB86b-vdW": 1.58}}, "binding energy of the lowest pair, eV": {"r²SCAN": 0.24, "PBEsol": 0.15, "RPBE": 0.18, "optB86b-vdW": 0.13}, "activation energy at a fixed concentration of vacancies, eV": {"r²SCAN": 1.27, "PBEsol": 1.31, "RPBE": 1.12, "optB86b-vdW": 1.22}, "the path's highest hop that moves the guest": {"in which": "the guest moves 2.44 Å", "its top over the lowest pair, eV": {"r²SCAN": 1.5, "PBEsol": 1.46, "RPBE": 1.3, "optB86b-vdW": 1.35}}, "directions": "That barrier is for travel along [0 1 0] or any equivalent. A vacancy that goes further than 4.6 Å from the guest wasn't tried, and might open more directions at that barrier.", "migration barrier within the (1 0 0) plane or any equivalent (an upper bound), eV": {"r²SCAN": 2.16, "PBEsol": 1.98, "RPBE": 1.89, "optB86b-vdW": 1.93}, "migration barrier in all three dimensions (an upper bound), eV": {"r²SCAN": 2.37, "PBEsol": 2.4, "RPBE": 1.97, "optB86b-vdW": 2.12}, "agreement": "r²SCAN, PBEsol, RPBE and optB86b-vdW put the migration barrier from 1.30 to 1.50 eV, a spread of 13% of r²SCAN's value."}, "rates": {"about": "Each is log₁₀ of a rate in s⁻¹, as ν exp(−E/kT) with that functional's energy. ν is 2.3 THz, the frequency in a sine-shaped well of the limiting hop's r²SCAN height, length and mass. That leaves out the entropy and the number of equivalent hops, which can add two or more decades, and an error of 0.1 eV is 0.75 decades at 400 °C.", "one pair's passages over the highest saddle": {"100 °C": {"r²SCAN": -7.9, "PBEsol": -7.3, "RPBE": -5.2, "optB86b-vdW": -5.9}, "400 °C": {"r²SCAN": 1.1, "PBEsol": 1.4, "RPBE": 2.6, "optB86b-vdW": 2.3}, "800 °C": {"r²SCAN": 5.3, "PBEsol": 5.5, "RPBE": 6.3, "optB86b-vdW": 6.0}}}, "the lowest form, in r²SCAN": {"form": "The guest is on a site of Ni, 0.07 Å from its centre. Empty site: Ni (2.5 Å from the guest).", "guest's nearest atoms' distances, Å": {"Si": [2.34, 2.34, 2.36, 2.37, 2.7], "Ni": [2.63, 2.63, 2.66, 2.66, 2.66, 2.74, 2.74]}, "guest's Bader charge, e": -1.73, "guest's Bader volume, Å³": 19.3, "guest's moment, μB": 0.0, "relaxation volume, Å³": 1.4, "atoms around the guest (x y z from it, Å)": "Si 0.63 -1.89 -1.24; Si 0.63 1.89 -1.24; Si -2.33 0.00 0.37; Si 0.24 0.00 2.36; Ni 1.48 1.89 1.08; Ni 1.48 -1.89 1.08; Ni -1.68 1.89 -0.82; Ni -1.68 -1.89 -0.82; Ni 1.87 0.00 -1.90; Si 2.67 0.00 0.40; Ni -1.02 1.90 1.69; Ni -1.02 -1.90 1.69"}, "the highest saddle, in r²SCAN": {"on a hop in which": "the guest moves 2.44 Å", "guest's nearest atoms' distances, Å": {"Si": [2.28, 2.31, 2.32, 2.64], "Ni": [2.57, 2.73, 2.78, 2.82, 2.9, 2.9]}, "guest's Bader charge, e": -1.48, "guest's Bader volume, Å³": 19.8, "guest's moment, μB": 0.0, "relaxation volume, Å³": 2.6, "atoms around the guest (x y z from it, Å)": "Si 0.20 -1.10 -1.99; Si -2.12 0.91 -0.10; Si 0.78 0.93 1.98; Ni 1.88 -1.18 1.29; Si 2.50 0.84 -0.08; Ni -1.10 0.84 -2.36; Ni -0.63 2.65 0.51; Ni -1.63 0.85 2.14; Ni 2.37 -1.04 -1.30; Ni 0.68 -2.78 -0.48; Ni -2.48 -1.01 -1.33; Si 0.19 2.58 -1.64; Ni -0.05 -1.00 2.97; Ni 1.36 0.86 -2.91; Si -1.83 -2.79 -0.10; Si 0.47 -2.88 1.80; Ni -3.09 -1.01 1.12"}, "path": {"about": "Energies here are r²SCAN's with the quicker settings, over form A, which is the lowest with the final ones. These hops can be repeated without end, and each round advances the guest by 3.7 Å along [0 1 0] on average.", "forms": {"A": {"energy, eV": 0.0, "form": "The guest is on a site of Ni, 0.07 Å from its centre. Empty site: Ni (2.5 Å from the guest)."}, "B": {"energy, eV": 0.21, "form": "The guest is on a site of Ni, 0.02 Å from its centre. Empty site: Ni (4.0 Å from the guest)."}, "C": {"energy, eV": 0.26, "form": "The guest is on a site of Ni, 0.01 Å from its centre. Empty site: Ni (4.5 Å from the guest)."}, "D": {"energy, eV": 0.21, "form": "The guest is on a site of Ni, 0.02 Å from its centre. Empty site: Ni (3.7 Å from the guest)."}, "E": {"energy, eV": 0.17, "form": "The guest is on a site of Ni, 0.06 Å from its centre. Empty site: Ni (2.5 Å from the guest)."}, "F": {"energy, eV": 0.13, "form": "The guest is on a site of Ni, 0.08 Å from its centre. Empty site: Ni (2.5 Å from the guest)."}, "G": {"energy, eV": 0.2, "form": "The guest is on a site of Ni, 0.07 Å from its centre. Empty site: Ni (4.4 Å from the guest)."}, "H": {"energy, eV": 0.24, "form": "The guest is on a site of Ni, 0.05 Å from its centre. Empty site: Ni (4.5 Å from the guest)."}}, "hops": [{"from": "A", "to": "B", "in which": "an atom of Ni moves 2.49 Å", "top, eV": 1.0}, {"from": "B", "to": "C", "in which": "an atom of Ni moves 2.52 Å", "top, eV": 1.21}, {"from": "C", "to": "D", "in which": "an atom of Ni moves 2.36 Å", "top, eV": 1.38}, {"from": "D", "to": "E", "in which": "an atom of Ni moves 2.52 Å", "top, eV": 1.1}, {"from": "E", "to": "F", "in which": "the guest moves 2.44 Å", "top, eV": 1.42}, {"from": "F", "to": "G", "in which": "an atom of Ni moves 2.33 Å", "top, eV": 1.27}, {"from": "G", "to": "H", "in which": "an atom of Ni moves 2.51 Å", "top, eV": 1.25}, {"from": "H", "to": "G", "in which": "an atom of Ni moves 2.51 Å", "top, eV": 1.25}, {"from": "G", "to": "F", "in which": "an atom of Ni moves 2.33 Å", "top, eV": 1.27}, {"from": "F", "to": "E", "in which": "the guest moves 2.44 Å", "top, eV": 1.42}, {"from": "E", "to": "D", "in which": "an atom of Ni moves 2.52 Å", "top, eV": 1.1}, {"from": "D", "to": "C", "in which": "an atom of Ni moves 2.36 Å", "top, eV": 1.38}, {"from": "C", "to": "B", "in which": "an atom of Ni moves 2.52 Å", "top, eV": 1.21}, {"from": "B", "to": "A", "in which": "an atom of Ni moves 2.49 Å", "top, eV": 1.0}]}, "run_times": ["r²SCAN relaxation of the perfect supercell, in our DFT code (96 atoms): 31 s on 16 vCPUs (AMD EPYC).", "r²SCAN single points at the full cutoff, on the fine mesh with a search for lower electronic states, and on the coarse mesh, in our DFT code, 10 runs (95 to 96 atoms): 31 to 43 s each on one H100.", "single points in PBEsol, RPBE, optB86b-vdW, in our DFT code, 4 runs (95 to 96 atoms): 9 to 34 s each on one H100.", "relaxations of a reference crystal or molecule in each functional, in our DFT code, 8 runs (1 to 12 atoms): 8 to 124 s each on 8 vCPUs (AMD EPYC, AMD EPYC 9755, Intel Xeon 6975P-C).", "a search for forms and paths with the learned potential PET-OMat-S 1.0, which only proposes structures (95 atoms): 554 s on 8 vCPUs (Intel Xeon).", "a stretch of the search for the lowest path, which is many r²SCAN relaxations and elastic bands, in our DFT code (95 atoms): 241 s on one H100.", "a search for single sites' forms with the learned potential PET-OMat-S 1.0, which only proposes structures, 2 runs (95 to 96 atoms): 93 to 501 s each on 4 vCPUs (AMD EPYC).", "r²SCAN relaxations of one site, in our DFT code, 2 runs (95 to 96 atoms): 164 to 171 s each on 8 vCPUs (AMD EPYC, AMD EPYC 9755)."]}